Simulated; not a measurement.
{"formula": "LuTiO3Cl", "space_group": "C2/m", "property": "Bader charges", "method": {"name": "r²SCAN, with Bader's analysis of the density", "program": "our DFT code", "known_error": "In our tests on over 100 crystals, our DFT code's and VASP's mean charges of an element differed by 0.01 e in the median, and by about 0.3 e at most, in perchlorates, where our DFT code's match a calculation with all the electrons."}, "notes": ["A Bader charge is not an oxidation state: in a salt it's usually smaller, and in an alloy it also counts how the atoms share the space.", "Our own script averages the atoms' charges, and gives any maximum of the density on a bond between two like atoms of a non-metal or metalloid to those atoms.", "The remaining notes are on the crystal's structure and ground state.", "In a wide-gap oxide of Ti, V, Nb, Ta, Mo or W, the gap in r²SCAN is typically 0 to 15% below the measured edge of absorption, by our tests."], "structure": {"cell": {"a": 9.798, "b": 3.832, "c": 9.617, "beta": 106.55}, "sites": [["Lu", "4i", 0.2262, 0, 0.2034], ["Ti", "4i", 0.3824, 0, 0.5731], ["O", "4i", 0.1692, 0, 0.4333], ["O", "4i", 0.3484, 0, 0.7542], ["O", "4i", 0.422, 0, 0.3734], ["Cl", "4i", 0.1141, 0, 0.9066]], "relaxed_in": "r²SCAN", "starting_structure": "a calculated one from the Materials Project"}, "values": {"mean_charges_e": {"Lu": 2.21, "Ti": 2.34, "O": -1.26, "Cl": -0.77}, "mean_basin_volumes_Å3": {"Lu": 12.4, "Ti": 7.0, "O": 13.6, "Cl": 26.4}}, "ground_state": {"method": "r²SCAN", "program": "our DFT code", "energy_above_hull_meV_per_atom": 0, "magnetic_order": "none"}, "run_times": {"this_property": ["Our DFT code, r²SCAN single point with Bader charges (12 atoms, 240 k-points): 50 s on 4 vCPUs (Intel Xeon)."]}}